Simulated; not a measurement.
{"subject": "Diffusion of Cu along the Σ11 (332)[1-10] symmetric tilt boundary of Mo (bcc)", "series": ["Solutes and the host's own atoms diffusing along the Σ11 (332)[1-10] symmetric tilt boundary of Mo (bcc), in which the moving element changes", "Diffusion of Cu along grain boundaries of Mo (bcc), in which the boundary changes", "Diffusion of Cu along the Σ11 (332)[1-10] symmetric tilt boundary of metals, in which the host changes"], "method": "Plane-wave PAW r²SCAN, at a cutoff of 450 eV, with no spin–orbit coupling, zero-point energy, tunnelling or entropy. The periodic cell has 152 sites and one defect, 10.3 Å from its images. Its size is fixed, as are the atoms at its second boundary, 13.0 Å away. The perfect crystal's cell has 128 sites, and meshes that are about as dense. A learned potential proposed the defect's forms and the hops between them, some of several atoms at once, within about 4.5 Å of the boundary. An optimiser of ours then relaxed on r²SCAN's forces the forms that might be lowest, and the forms and saddles of the lowest routes, aiming at 0.03 eV/Å, on 4 k-points and with a Gaussian smearing of 0.25 eV. Those runs had no spin. It passed by those of the host's hops that the potential, corrected by the case's DFT results, put about 0.3 eV or more under their route's top. For some lesser hop it found only a path that stays under the route's top, and no saddle. Hops in which atoms pass from site to site in a ring round the cell were left out. Each relaxed hop was traced from end to end, in steps that move no atom by more than about 1 Å, so a short one may have no points but its ends and its top. No frequencies were calculated. Each energy is a single point on 24 k-points, with a search for lower electronic states, extrapolated from a smearing of 0.15 eV. There the program solves a few k-points and interpolates to the rest, and the search's trials take a coarser mesh. The other methods are such single points on r²SCAN's deciding structures, on 24 k-points, scaled to their own volume of Mo: PBEsol (360 eV, lengths × 0.9932) and RPBE (360 eV, lengths × 1.008). Lengths, charges and moments are r²SCAN's. A route is a chain of hops that carries Cu on without end, at least partly along the named direction, and its migration barrier is its highest point over that defect's lowest form. A guest and its vacancy or extra atom travel together, within about half the cell's width, so routes on which they part are left out. Each activation energy counts from the lowest state in its own cell, so where the boundary binds the mover it can have a higher one than the crystal and still carry more. An activation energy adds the cost of forming that defect from the lowest state of Cu in the same cell, with the host's atoms taken from or given to the perfect crystal.", "known_errors": "In random cases without a gap, a second search, twice as hard and on another potential, changed the easiest direction's value by 0.03 eV on average (2% of the mean value), and by over 0.1 eV in 4 of 32, and the other direction's by 0.02 eV on average (1% of the mean value), and by over 0.1 eV in 3 of 32. In tests, mostly of metals' grain boundaries, a new search in a cell of about twice the area changed the easiest direction's value by 0.15 eV on average (8% of the mean value), and by over 0.1 eV in 7 of 12, and the other direction's by 0.13 eV on average (6% of the mean value), and by over 0.1 eV in 3 of 11. One ordered boundary or interface at 0 K isn't a real one, which is more disordered and has many routes.", "lab_check": "This sort missed its lab check, of activation energies in metals. Differences between guests in one metal were off by 0.41 eV, or 148% of their measured size. Differences between metals' self-diffusion were off by 0.50 eV, or 54% of their measured size. Most guests' measurements are of the triple product, which includes segregation, and were compared with the route's top over the guest in the perfect crystal. The median of three of our higher-energy boundaries stood for a polycrystal. Each was taken in its easiest direction, though a real polycrystal needs the harder ones too.", "clean_boundary": {"method": "r²SCAN", "crystal": "bcc", "sigma": 11, "disorientation_deg": 50.48, "energy_J_m2": 1.934, "excess_volume_A": 0.22, "work_of_separation_J_m2": 4.58, "roomiest_hole_radius_A": 2.0, "roomiest_hole_radius_in_the_bulk_A": 1.76, "repeat_in_coincidence_cells": 1, "found_by": "A search of 5,443 trials on interatomic potentials, ranked by the learned PET-MAD, varied the grains' slide, the boundary's number of atoms and its repeat, at the crystal's composition. r²SCAN relaxed the lowest candidates, and this is the lowest of those that ended soundly, or the simplest that ties with it. Another form lies within 3% of its energy."}, "doubts": ["Some of these results are doubtful; see the notes after them."], "in_the_perfect_crystal": [{"defect": "Cu on a site", "searched": {"PET-MAD": {"starts": 5, "forms": 1}, "r²SCAN": {"forms": 1}}, "forms": [{"form": "A", "Cu": {"neighbours_A": {"Mo": [2.74, 2.74, 2.75, 2.75, 2.75, 2.75, 2.75, 2.75, 3.1, 3.1, 3.1, 3.1, 3.1, 3.1]}, "next_atom_beyond_those_A": 4.45, "Voronoi_volume_A3": 15.7, "from_the_nearest_Mo_site_A": 0.0, "Bader_charge_e": -0.36}, "over_the_lowest_form_eV": {"r²SCAN": 0.0}}], "lowest_form_over_the_lowest_state_of_Cu_here_eV": {"r²SCAN": 0.0, "PBEsol": 0.0, "RPBE": 0.0}}, {"defect": "Cu in place of Mo, with one Mo vacancy", "searched": {"PET-MAD": {"starts": 25, "forms": 7, "paths": 16}, "r²SCAN": {"forms": 2, "paths": 2, "further_tops_looked_at": 1}}, "forms": [{"form": "A", "Cu": {"neighbours_A": {"Mo": [2.71, 2.71, 2.71, 2.76, 2.76, 2.76, 2.85, 3.02, 3.02, 3.02, 3.17, 3.17, 3.17]}, "next_atom_beyond_those_A": 4.34, "Voronoi_volume_A3": 17.2, "from_the_nearest_Mo_site_A": 0.11, "Bader_charge_e": -0.36}, "emptiest_Mo_site_before_it_was_emptied": {"neighbours_A": {"Mo": [2.73, 2.73, 2.73, 2.73, 2.73, 2.73, 2.73, 2.73, 3.15, 3.15, 3.15, 3.15, 3.15, 3.15]}, "next_atom_beyond_those_A": 4.46, "Voronoi_volume_A3": 15.6}, "nearest_atom_to_that_site_now_A": 2.61, "Cu_to_that_A": 2.61, "over_the_lowest_form_eV": {"r²SCAN": 0.0}}, {"form": "B", "Cu": {"neighbours_A": {"Mo": [2.73, 2.73, 2.73, 2.73, 2.74, 2.74, 2.74, 2.75, 3.09, 3.09, 3.09, 3.09, 3.11]}, "next_atom_beyond_those_A": 4.43, "Voronoi_volume_A3": 15.9, "from_the_nearest_Mo_site_A": 0.0, "Bader_charge_e": -0.45}, "emptiest_Mo_site_before_it_was_emptied": {"neighbours_A": {"Mo": [2.73, 2.73, 2.73, 2.73, 2.73, 2.73, 2.73, 2.73, 3.15, 3.15, 3.15, 3.15, 3.15, 3.15]}, "next_atom_beyond_those_A": 4.46, "Voronoi_volume_A3": 15.6}, "nearest_atom_to_that_site_now_A": 2.71, "Cu_to_that_A": 3.15, "over_the_lowest_form_eV": {"r²SCAN": 0.34}}], "lowest_form_over_the_lowest_state_of_Cu_here_eV": {"r²SCAN": 2.88, "PBEsol": 2.83, "RPBE": 2.59}, "main_hops": [{"hop": 1, "between_forms": ["A", "A"], "atoms_that_move_A": [["Cu", 2.5]], "Cu_at_the_top": {"neighbours_A": {"Mo": [2.63, 2.63, 2.63, 2.63, 2.63, 2.63]}, "next_atom_beyond_those_A": 3.38, "Voronoi_volume_A3": 19.0, "Bader_charge_e": -0.28}, "top_over_its_two_ends_eV": {"r²SCAN": [0.58, 0.58]}, "top_over_the_lowest_form_eV": {"r²SCAN": 0.58}}, {"hop": 2, "between_forms": ["A", "B"], "atoms_that_move_A": [["Mo", 2.65]], "Mo_at_the_top": {"neighbours_A": {"Mo": [2.6, 2.61, 2.71, 2.71, 2.71], "Cu": [2.65]}, "next_atom_beyond_those_A": 3.18, "Voronoi_volume_A3": 19.1, "Bader_charge_e": 0.17}, "top_over_its_two_ends_eV": {"r²SCAN": [1.35, 1.01]}, "top_over_the_lowest_form_eV": {"r²SCAN": 1.35}}], "lowest_route_in_any_direction": {"hops_in_a_repeat": 5, "repeat_A": 2.74, "highest_hop": 2, "migration_barrier_eV": {"r²SCAN": 1.35, "PBEsol": 1.23, "RPBE": 1.21}}}, {"defect": "Cu as an interstitial, or on a site beside an interstitial Mo atom", "searched": {"PET-MAD": {"starts": 68, "forms": 6, "paths": 140}, "r²SCAN": {"forms": 2, "paths": 15, "further_tops_looked_at": 6}}, "forms": [{"form": "A", "Cu": {"neighbours_A": {"Mo": [2.21, 2.22, 2.22, 2.22, 2.8, 2.82, 2.82, 2.83]}, "next_atom_beyond_those_A": 3.63, "Voronoi_volume_A3": 12.6, "from_the_nearest_Mo_site_A": 1.75, "Bader_charge_e": -0.69}, "over_the_lowest_form_eV": {"r²SCAN": 0.0}}], "lowest_form_over_the_lowest_state_of_Cu_here_eV": {"r²SCAN": 5.48, "PBEsol": 5.53, "RPBE": 5.32}, "main_hops": [{"hop": 1, "between_forms": ["A", "A"], "atoms_that_move_A": [["Cu", 4.04]], "Cu_at_the_top": {"neighbours_A": {"Mo": [2.17, 2.19, 2.23, 2.43, 2.43, 2.74]}, "next_atom_beyond_those_A": 3.13, "Voronoi_volume_A3": 12.7, "Bader_charge_e": -0.72}, "top_over_its_two_ends_eV": {"r²SCAN": [0.13, 0.13]}, "top_over_the_lowest_form_eV": {"r²SCAN": 0.13}}], "lowest_route_in_any_direction": {"hops_in_a_repeat": 2, "repeat_A": 6.3, "highest_hop": 1, "migration_barrier_eV": {"r²SCAN": 0.13, "PBEsol": 0.13, "RPBE": 0.13}}}], "at_the_boundary": [{"defect": "Cu on a site", "searched": {"PET-MAD": {"starts": 23, "forms": 7}, "r²SCAN": {"forms": 1}}, "forms": [{"form": "A", "Cu": {"height_A": 0.66, "neighbours_A": {"Mo": [2.51, 2.54, 2.63, 2.69, 2.69, 2.79, 2.9, 2.9, 2.91, 2.91, 2.98, 3.13]}, "next_atom_beyond_those_A": 4.21, "Voronoi_volume_A3": 15.1, "from_the_nearest_Mo_site_A": 0.08, "Bader_charge_e": -0.59}, "over_the_lowest_form_eV": {"r²SCAN": 0.0}}], "lowest_form_over_the_lowest_state_of_Cu_here_eV": {"r²SCAN": 0.0, "PBEsol": 0.0, "RPBE": 0.0}}, {"defect": "Cu in place of Mo, with one Mo vacancy", "searched": {"PET-MAD": {"starts": 188, "forms": 189, "paths": 526}, "r²SCAN": {"forms": 25, "paths": 17, "further_tops_looked_at": 10}}, "forms": [{"form": "A", "Cu": {"height_A": 0.67, "neighbours_A": {"Mo": [2.46, 2.5, 2.57, 2.71, 2.71, 2.73, 2.87, 2.87, 2.87, 2.87, 3.06]}, "next_atom_beyond_those_A": 4.17, "Voronoi_volume_A3": 14.9, "from_the_nearest_Mo_site_A": 0.16, "Bader_charge_e": -0.66}, "emptiest_Mo_site_before_it_was_emptied": {"height_A": 0.65, "neighbours_A": {"Mo": [2.53, 2.55, 2.66, 2.66, 2.66, 2.92, 2.92, 3.0, 3.0, 3.01, 3.01, 3.11]}, "next_atom_beyond_those_A": 4.18, "Voronoi_volume_A3": 15.6}, "nearest_atom_to_that_site_now_A": 2.22, "Cu_to_that_A": 3.07, "over_the_lowest_form_eV": {"r²SCAN": 0.0}}, {"form": "B", "Cu": {"height_A": 0.68, "neighbours_A": {"Mo": [2.47, 2.5, 2.57, 2.66, 2.66, 2.85, 2.85, 2.86, 2.86, 2.97, 3.06]}, "next_atom_beyond_those_A": 4.16, "Voronoi_volume_A3": 14.9, "from_the_nearest_Mo_site_A": 0.06, "Bader_charge_e": -0.67}, "emptiest_Mo_site_before_it_was_emptied": {"height_A": 0.65, "neighbours_A": {"Mo": [2.53, 2.55, 2.66, 2.66, 2.66, 2.92, 2.92, 3.0, 3.0, 3.01, 3.01, 3.11]}, "next_atom_beyond_those_A": 4.18, "Voronoi_volume_A3": 15.6}, "nearest_atom_to_that_site_now_A": 2.23, "Cu_to_that_A": 2.88, "over_the_lowest_form_eV": {"r²SCAN": 0.03}}, {"form": "C", "Cu": {"height_A": 0.68, "neighbours_A": {"Mo": [2.47, 2.48, 2.62, 2.66, 2.73, 2.73, 2.85, 2.86, 2.88, 2.88, 2.97]}, "next_atom_beyond_those_A": 4.14, "Voronoi_volume_A3": 14.8, "from_the_nearest_Mo_site_A": 0.2, "Bader_charge_e": -0.66}, "emptiest_Mo_site_before_it_was_emptied": {"height_A": 1.87, "neighbours_A": {"Mo": [2.53, 2.66, 2.67, 2.68, 2.71, 2.71, 2.81, 2.81, 3.09, 3.09, 3.11, 3.15]}, "next_atom_beyond_those_A": 3.78, "Voronoi_volume_A3": 15.5}, "nearest_atom_to_that_site_now_A": 2.07, "Cu_to_that_A": 3.28, "over_the_lowest_form_eV": {"r²SCAN": 0.06}}, {"form": "D", "Cu": {"height_A": 0.51, "neighbours_A": {"Mo": [2.61, 2.7, 2.73, 2.74, 2.74, 2.74, 2.83, 2.83, 2.97, 2.98, 3.09]}, "next_atom_beyond_those_A": 4.09, "Voronoi_volume_A3": 16.8, "from_the_nearest_Mo_site_A": 0.16, "Bader_charge_e": -0.53}, "emptiest_Mo_site_before_it_was_emptied": {"height_A": 1.87, "neighbours_A": {"Mo": [2.53, 2.66, 2.67, 2.68, 2.71, 2.71, 2.81, 2.81, 3.09, 3.09, 3.11, 3.15]}, "next_atom_beyond_those_A": 3.78, "Voronoi_volume_A3": 15.5}, "nearest_atom_to_that_site_now_A": 2.3, "Cu_to_that_A": 2.4, "over_the_lowest_form_eV": {"r²SCAN": 0.95}}, {"form": "E", "Cu": {"height_A": 2.35, "neighbours_A": {"Mo": [2.7, 2.73, 2.73, 2.76, 2.79, 2.81, 2.81, 2.83, 3.03, 3.15, 3.18, 3.22, 3.26]}, "next_atom_beyond_those_A": 4.09, "Voronoi_volume_A3": 16.9, "from_the_nearest_Mo_site_A": 0.13, "Bader_charge_e": -0.42}, "emptiest_Mo_site_before_it_was_emptied": {"height_A": 0.65, "neighbours_A": {"Mo": [2.53, 2.55, 2.66, 2.66, 2.66, 2.92, 2.92, 3.0, 3.0, 3.01, 3.01, 3.11]}, "next_atom_beyond_those_A": 4.18, "Voronoi_volume_A3": 15.6}, "nearest_atom_to_that_site_now_A": 2.32, "Cu_to_that_A": 2.94, "over_the_lowest_form_eV": {"r²SCAN": 1.0}}, {"form": "F", "Cu": {"height_A": 2.32, "neighbours_A": {"Mo": [2.74, 2.76, 2.77, 2.79, 2.8, 2.82, 2.86, 2.95, 3.13, 3.14, 3.25, 3.27, 3.3]}, "next_atom_beyond_those_A": 3.79, "Voronoi_volume_A3": 18.1, "from_the_nearest_Mo_site_A": 0.14, "Bader_charge_e": -0.33}, "emptiest_Mo_site_before_it_was_emptied": {"height_A": 1.87, "neighbours_A": {"Mo": [2.53, 2.66, 2.67, 2.68, 2.71, 2.71, 2.81, 2.81, 3.09, 3.09, 3.11, 3.15]}, "next_atom_beyond_those_A": 3.78, "Voronoi_volume_A3": 15.5}, "nearest_atom_to_that_site_now_A": 2.16, "Cu_to_that_A": 2.65, "over_the_lowest_form_eV": {"r²SCAN": 1.11}}, {"form": "G", "Cu": {"height_A": 1.84, "neighbours_A": {"Mo": [2.6, 2.68, 2.68, 2.76, 2.77, 2.84, 2.84, 2.86, 2.96, 2.96, 3.24]}, "next_atom_beyond_those_A": 3.97, "Voronoi_volume_A3": 17.4, "from_the_nearest_Mo_site_A": 0.28, "Bader_charge_e": -0.48}, "emptiest_Mo_site_before_it_was_emptied": {"height_A": 0.65, "neighbours_A": {"Mo": [2.53, 2.55, 2.66, 2.66, 2.66, 2.92, 2.92, 3.0, 3.0, 3.01, 3.01, 3.11]}, "next_atom_beyond_those_A": 4.18, "Voronoi_volume_A3": 15.6}, "nearest_atom_to_that_site_now_A": 2.43, "Cu_to_that_A": 2.49, "over_the_lowest_form_eV": {"r²SCAN": 1.28}}, {"form": "H", "Cu": {"height_A": 2.0, "neighbours_A": {"Mo": [2.51, 2.56, 2.58, 2.7, 2.81, 2.89, 2.93, 2.95, 2.96, 3.01, 3.18]}, "next_atom_beyond_those_A": 4.08, "Voronoi_volume_A3": 17.5, "from_the_nearest_Mo_site_A": 0.27, "Bader_charge_e": -0.51}, "emptiest_Mo_site_before_it_was_emptied": {"height_A": 2.46, "neighbours_A": {"Mo": [2.71, 2.71, 2.72, 2.73, 2.74, 2.74, 2.78, 3.01, 3.01, 3.15, 3.16, 3.16, 3.25, 3.43]}, "next_atom_beyond_those_A": 4.18, "Voronoi_volume_A3": 16.5}, "nearest_atom_to_that_site_now_A": 2.65, "Cu_to_that_A": 2.79, "over_the_lowest_form_eV": {"r²SCAN": 1.45}}, {"form": "I", "Cu": {"height_A": 2.48, "neighbours_A": {"Mo": [2.71, 2.71, 2.71, 2.74, 2.74, 2.76, 2.8, 2.8, 3.02, 3.12, 3.12, 3.22, 3.46]}, "next_atom_beyond_those_A": 4.21, "Voronoi_volume_A3": 16.7, "from_the_nearest_Mo_site_A": 0.05, "Bader_charge_e": -0.43}, "emptiest_Mo_site_before_it_was_emptied": {"height_A": 0.96, "neighbours_A": {"Mo": [2.66, 2.66, 2.78, 2.81, 2.81, 2.87, 3.0, 3.0, 3.24, 3.24, 3.25, 3.25, 3.25, 3.43]}, "next_atom_beyond_those_A": 3.78, "Voronoi_volume_A3": 17.8}, "nearest_atom_to_that_site_now_A": 2.36, "Cu_to_that_A": 2.76, "over_the_lowest_form_eV": {"r²SCAN": 1.51}}], "lowest_form_over_the_lowest_state_of_Cu_here_eV": {"r²SCAN": 1.53, "PBEsol": 1.54, "RPBE": 1.45}, "main_hops": [{"hop": 1, "between_forms": ["F", "H"], "atoms_that_move_A": [["Cu", 2.73]], "Cu_at_the_top": {"height_A": 2.02, "neighbours_A": {"Mo": [2.6, 2.6, 2.63, 2.63, 2.75, 2.89, 2.92, 3.07]}, "next_atom_beyond_those_A": 3.49, "Voronoi_volume_A3": 19.2, "Bader_charge_e": -0.37}, "top_over_its_two_ends_eV": {"r²SCAN": [0.52, 0.18]}, "top_over_the_lowest_form_eV": {"r²SCAN": 1.63}}, {"hop": 2, "between_forms": ["one that isn't listed", "one that isn't listed"], "atoms_that_move_A": [["Mo", 2.54]], "Mo_at_the_top": {"height_A": 1.99, "neighbours_A": {"Mo": [2.53, 2.66, 2.68, 2.71, 2.73, 3.0, 3.06, 3.19]}, "next_atom_beyond_those_A": 3.33, "Voronoi_volume_A3": 19.6, "Bader_charge_e": 0.04}, "top_over_the_lowest_form_eV": {"r²SCAN": 1.77}}, {"hop": 3, "between_forms": ["D", "G"], "atoms_that_move_A": [["Cu", 2.35]], "Cu_at_the_top": {"height_A": 0.72, "neighbours_A": {"Mo": [2.56, 2.64, 2.64, 2.74, 3.03, 3.04, 3.08, 3.08, 3.16, 3.29]}, "next_atom_beyond_those_A": 3.77, "Voronoi_volume_A3": 19.1, "Bader_charge_e": -0.3}, "top_over_its_two_ends_eV": {"r²SCAN": [0.89, 0.55]}, "top_over_the_lowest_form_eV": {"r²SCAN": 1.83}}, {"hop": 4, "between_forms": ["H", "one that isn't listed"], "atoms_that_move_A": [["Mo", 2.38]], "Mo_at_the_top": {"height_A": 2.0, "neighbours_A": {"Mo": [2.57, 2.67, 2.67, 2.7, 2.71]}, "next_atom_beyond_those_A": 2.99, "Voronoi_volume_A3": 19.9, "Bader_charge_e": 0.05}, "top_over_the_lowest_form_eV": {"r²SCAN": 1.92}}, {"hop": 5, "between_forms": ["I", "E"], "atoms_that_move_A": [["Mo", 2.25]], "Mo_at_the_top": {"height_A": 0.69, "neighbours_A": {"Mo": [2.65, 2.66, 2.73, 2.79, 2.88, 2.99, 3.2], "Cu": [2.66]}, "next_atom_beyond_those_A": 3.42, "Voronoi_volume_A3": 19.9, "Bader_charge_e": 0.15}, "top_over_its_two_ends_eV": {"r²SCAN": [0.49, 1.0]}, "top_over_the_lowest_form_eV": {"r²SCAN": 1.99}}], "lowest_route_along_[1-10]": {"hops_in_a_repeat": 16, "repeat_A": {"[1-10]": 4.46, "[11-3]": 0.0}, "highest_hop": 5, "migration_barrier_eV": {"r²SCAN": 1.99, "PBEsol": 1.95, "RPBE": 1.76}}, "lowest_route_along_[11-3]": {"hops_in_a_repeat": 24, "repeat_A": {"[1-10]": 0.0, "[11-3]": 5.23}, "highest_hop": 3, "migration_barrier_eV": {"r²SCAN": 1.83, "PBEsol": 1.7, "RPBE": 1.5}}}, {"defect": "Cu as an interstitial, or on a site beside an interstitial Mo atom", "searched": {"PET-MAD": {"starts": 146, "forms": 75, "paths": 1034}, "r²SCAN": {"forms": 18, "paths": 8, "further_tops_looked_at": 22}}, "forms": [{"form": "A", "Cu": {"height_A": 0.74, "neighbours_A": {"Mo": [2.32, 2.33, 2.39, 2.62, 2.62, 2.7, 2.7, 2.79, 2.79]}, "next_atom_beyond_those_A": 3.29, "Voronoi_volume_A3": 13.4, "from_the_nearest_Mo_site_A": 1.82, "Bader_charge_e": -0.66}, "over_the_lowest_form_eV": {"r²SCAN": 0.0}}, {"form": "B", "Cu": {"height_A": 0.77, "neighbours_A": {"Mo": [2.32, 2.34, 2.39, 2.62, 2.62, 2.7, 2.71, 2.77, 2.78]}, "next_atom_beyond_those_A": 3.21, "Voronoi_volume_A3": 13.4, "from_the_nearest_Mo_site_A": 1.85, "Bader_charge_e": -0.66}, "over_the_lowest_form_eV": {"r²SCAN": 0.04}}, {"form": "C", "Cu": {"height_A": 0.73, "neighbours_A": {"Mo": [2.33, 2.33, 2.39, 2.62, 2.64, 2.68, 2.7, 2.76, 2.78]}, "next_atom_beyond_those_A": 3.28, "Voronoi_volume_A3": 13.4, "from_the_nearest_Mo_site_A": 1.81, "Bader_charge_e": -0.66}, "over_the_lowest_form_eV": {"r²SCAN": 0.05}}, {"form": "D", "Cu": {"height_A": 0.75, "neighbours_A": {"Mo": [2.32, 2.33, 2.39, 2.64, 2.64, 2.69, 2.7, 2.76, 2.76]}, "next_atom_beyond_those_A": 3.21, "Voronoi_volume_A3": 13.3, "from_the_nearest_Mo_site_A": 1.83, "Bader_charge_e": -0.66}, "over_the_lowest_form_eV": {"r²SCAN": 0.08}}, {"form": "E", "Cu": {"height_A": 0.45, "neighbours_A": {"Mo": [2.38, 2.38, 2.42, 2.53, 2.67, 2.86, 2.96, 2.97]}, "next_atom_beyond_those_A": 3.04, "Voronoi_volume_A3": 15.1, "from_the_nearest_Mo_site_A": 1.19, "Bader_charge_e": -0.55}, "Mo_atom_farthest_off_a_site": {"height_A": 0.45, "neighbours_A": {"Cu": [2.38], "Mo": [2.45, 2.46, 2.51, 2.68, 2.81, 2.9, 3.03, 3.09, 3.11]}, "next_atom_beyond_those_A": 3.49, "Voronoi_volume_A3": 15.2, "from_the_nearest_Mo_site_A": 1.23}, "Cu_to_that_A": 2.38, "host_atoms_well_off_their_sites": 1, "over_the_lowest_form_eV": {"r²SCAN": 1.44}}, {"form": "F", "Cu": {"height_A": 0.63, "neighbours_A": {"Mo": [2.57, 2.57, 2.59, 2.62, 2.65, 2.77, 2.81, 2.86, 2.95, 3.0, 3.22, 3.27]}, "next_atom_beyond_those_A": 3.68, "Voronoi_volume_A3": 15.4, "from_the_nearest_Mo_site_A": 0.21, "Bader_charge_e": -0.56}, "Mo_atom_farthest_off_a_site": {"height_A": 0.22, "neighbours_A": {"Mo": [2.3, 2.43, 2.54, 2.63, 2.75, 2.84], "Cu": [2.59]}, "next_atom_beyond_those_A": 2.97, "Voronoi_volume_A3": 14.3, "from_the_nearest_Mo_site_A": 1.33}, "Cu_to_that_A": 2.59, "host_atoms_well_off_their_sites": 2, "over_the_lowest_form_eV": {"r²SCAN": 1.5}}, {"form": "G", "Cu": {"height_A": 0.66, "neighbours_A": {"Mo": [2.58, 2.59, 2.65, 2.68, 2.69, 2.87, 2.87, 2.88, 2.89, 2.98, 2.98, 3.05, 3.06]}, "next_atom_beyond_those_A": 4.24, "Voronoi_volume_A3": 15.2, "from_the_nearest_Mo_site_A": 0.05, "Bader_charge_e": -0.47}, "Mo_atom_farthest_off_a_site": {"height_A": 1.7, "neighbours_A": {"Mo": [2.44, 2.51, 2.52, 2.55, 2.65, 2.8], "Cu": [2.98]}, "next_atom_beyond_those_A": 3.09, "Voronoi_volume_A3": 15.7, "from_the_nearest_Mo_site_A": 1.36}, "Cu_to_that_A": 2.98, "host_atoms_well_off_their_sites": 4, "over_the_lowest_form_eV": {"r²SCAN": 1.97}}], "lowest_form_over_the_lowest_state_of_Cu_here_eV": {"r²SCAN": 1.1, "PBEsol": 1.05, "RPBE": 1.04}, "main_hops": [{"hop": 1, "between_forms": ["E", "A"], "atoms_that_move_A": [["Cu", 2.11], ["Mo", 1.31], ["Mo", 0.81]], "Cu_at_the_top": {"height_A": 0.55, "neighbours_A": {"Mo": [2.32, 2.37, 2.4, 2.5, 2.65, 2.73, 2.87]}, "next_atom_beyond_those_A": 3.01, "Voronoi_volume_A3": 14.6, "Bader_charge_e": -0.58}, "top_over_its_two_ends_eV": {"r²SCAN": [0.13, 1.57]}, "top_over_the_lowest_form_eV": {"r²SCAN": 1.57}}, {"hop": 2, "between_forms": ["D", "A"], "atoms_that_move_A": [["Cu", 3.01], ["Mo", 1.21], ["Mo", 0.89]], "Cu_at_the_top": {"height_A": 0.16, "neighbours_A": {"Mo": [2.22, 2.38, 2.39, 2.5, 2.53]}, "next_atom_beyond_those_A": 2.91, "Voronoi_volume_A3": 14.7, "Bader_charge_e": -0.54}, "top_over_its_two_ends_eV": {"r²SCAN": [1.8, 1.88]}, "top_over_the_lowest_form_eV": {"r²SCAN": 1.88}}, {"hop": 3, "between_forms": ["F", "G"], "atoms_that_move_A": [["Mo", 1.18], ["Mo", 1.09], ["Mo", 0.81]], "Mo_at_the_top": {"height_A": 1.7, "neighbours_A": {"Mo": [2.53, 2.54, 2.55, 2.58, 2.68, 2.7, 2.99, 3.08], "Cu": [2.92]}, "next_atom_beyond_those_A": 3.33, "Voronoi_volume_A3": 15.9, "Bader_charge_e": -0.06}, "top_over_its_two_ends_eV": {"r²SCAN": [0.57, 0.1]}, "top_over_the_lowest_form_eV": {"r²SCAN": 2.07}}], "lowest_route_along_[1-10]": {"hops_in_a_repeat": 10, "repeat_A": {"[1-10]": 4.46, "[11-3]": 0.0}, "highest_hop": 3, "migration_barrier_eV": {"r²SCAN": 2.07, "PBEsol": 2.01, "RPBE": 1.87}}, "lowest_route_along_[11-3]": {"hops_in_a_repeat": 6, "repeat_A": {"[1-10]": 0.0, "[11-3]": 5.23}, "highest_hop": 2, "migration_barrier_eV": {"r²SCAN": 1.88, "PBEsol": 1.87, "RPBE": 1.75}}}], "result": {"in the perfect crystal": {"carried_in_r²SCAN_by": "Cu in place of Mo, with one Mo vacancy", "activation_energy_eV": {"r²SCAN": 4.23, "PBEsol": 4.05, "RPBE": 3.81}}, "along [1-10]": {"carried_in_r²SCAN_by": "Cu as an interstitial, or on a site beside an interstitial Mo atom", "activation_energy_eV": {"r²SCAN": 3.17, "PBEsol": 3.05, "RPBE": 2.91}}, "along [11-3]": {"carried_in_r²SCAN_by": "Cu as an interstitial, or on a site beside an interstitial Mo atom", "activation_energy_eV": {"r²SCAN": 2.99, "PBEsol": 2.92, "RPBE": 2.79}}, "segregation_energy_eV_negative_if_bound": {"r²SCAN": -1.1, "PBEsol": -0.96, "RPBE": -0.89}, "easiest_top_over_the_lowest_state_in_the_perfect_crystal_eV": {"r²SCAN": 1.88, "PBEsol": 1.96, "RPBE": 1.9}, "easiest_direction_less_the_perfect_crystal_eV": {"r²SCAN": -1.25, "PBEsol": -1.13, "RPBE": -1.02}, "agreement": "The methods agree on the sign. In r²SCAN, PBEsol and RPBE the activation energy is lower along the boundary. They span 0.23 eV, or 18% of the largest.", "with_the_segregation_energy_counted": {"about": "That difference plus the segregation energy is the change in the activation energy of the flux of Cu, while it's dilute and in equilibrium with the perfect crystal. A strongly bound one soon fills its sites, and then gains less.", "easiest_direction_less_the_perfect_crystal_eV": {"r²SCAN": -2.35, "PBEsol": -2.09, "RPBE": -1.91}, "agreement": "The methods agree on the sign. In r²SCAN, PBEsol and RPBE that flux has a lower activation energy along the boundary. They span 0.44 eV, or 19% of the largest."}, "log10_rates": {"about": "The common logarithm of (kT/h) exp(−E/kT), per second, with that activation energy as E. The prefactor is assumed, and entropies and correlation are left out, so it may be off by a few powers of ten.", "at_100_C": {"easiest direction": {"r²SCAN": -27.5, "PBEsol": -26.5, "RPBE": -24.8, "spread": 2.7}, "perfect crystal": {"r²SCAN": -44.2, "PBEsol": -41.8, "RPBE": -38.6, "spread": 5.6}}, "at_400_C": {"easiest direction": {"r²SCAN": -9.2, "PBEsol": -8.7, "RPBE": -7.7, "spread": 1.5}, "perfect crystal": {"r²SCAN": -18.5, "PBEsol": -17.2, "RPBE": -15.4, "spread": 3.1}}}}, "structures": {"of": "Cu as an interstitial, or on a site beside an interstitial Mo atom, at the boundary, relaxed in r²SCAN", "cell_A": [[8.9117, 5.225, 0.0], [-8.9117, 5.225, 0.0], [0.0, 0.0, 25.9668]], "boundary_at_z_A": 12.98, "symbols": "Mo Mo Mo Mo Mo Mo Mo Mo Mo Mo Mo Mo Mo Mo Mo Mo Mo Mo Mo Mo Mo Mo Mo Mo Mo Mo Mo Mo Mo Mo Mo Mo Mo Mo Mo Mo Mo Mo Mo Mo Mo Mo Mo Mo Mo Mo Mo Mo Mo Mo Mo Mo Mo Mo Mo Mo Mo Mo Mo Mo Mo Mo Mo Mo Mo Mo Mo Mo Mo Mo Mo Mo Mo Mo Mo Mo Mo Mo Mo Mo Mo Mo Mo Mo Mo Mo Mo Mo Mo Mo Mo Mo Mo Mo Mo Mo Mo Mo Mo Mo Mo Mo Mo Mo Mo Mo Mo Mo Mo Mo Mo Mo Mo Mo Mo Mo Mo Mo Mo Mo Mo Mo Mo Mo Mo Mo Mo Mo Mo Mo Mo Mo Mo Mo Mo Mo Mo Mo Mo Mo Mo Mo Mo Mo Mo Mo Mo Mo Mo Mo Mo Mo Cu", "lowest_form_A": [[-4.46, 6.32, 0.65], [-2.23, 10.14, 0.96], [-4.46, 8.68, 1.87], [-4.46, 6.07, 24.1], [-2.23, 7.52, 25.01], [-4.46, 8.94, 25.31], [0.0, 1.1, 0.65], [2.23, 4.91, 0.96], [0.0, 3.46, 1.87], [0.0, 0.85, 24.1], [2.23, 2.3, 25.01], [0.0, 3.71, 25.31], [0.0, 6.32, 0.65], [2.23, 10.14, 0.96], [0.0, 8.68, 1.87], [0.0, 6.07, 24.1], [2.23, 7.52, 25.01], [0.0, 8.94, 25.31], [4.46, 6.32, 0.65], [6.68, 10.14, 0.96], [4.46, 8.68, 1.87], [4.46, 6.07, 24.1], [6.68, 7.52, 25.01], [4.46, 8.94, 25.31], [-2.23, 7.26, 2.44], [-4.45, 5.81, 3.14], [-2.23, 9.63, 3.77], [-4.46, 8.2, 4.47], [-2.22, 6.77, 5.12], [-4.44, 5.34, 5.79], [-2.23, 9.14, 6.46], [-4.44, 7.73, 7.12], [-2.22, 6.28, 7.82], [-4.44, 10.1, 8.48], [-2.23, 8.64, 9.17], [-4.44, 7.25, 9.79], [-2.24, 5.79, 10.53], [-4.45, 9.55, 11.08], [-2.24, 8.13, 12.02], [-4.54, 6.69, 12.32], [-4.43, 9.35, 13.63], [-2.26, 5.54, 14.01], [-4.42, 7.02, 14.88], [-2.21, 8.42, 15.45], [-4.44, 9.87, 16.15], [-2.22, 6.05, 16.8], [-4.44, 7.49, 17.51], [-2.23, 8.91, 18.16], [-4.46, 10.33, 18.83], [-2.23, 6.53, 19.5], [-4.45, 7.96, 20.17], [-2.23, 9.39, 20.85], [-4.45, 5.58, 21.5], [-2.23, 7.02, 22.2], [-4.46, 8.43, 22.83], [-2.23, 9.87, 23.53], [2.23, 2.03, 2.44], [-0.0, 0.58, 3.14], [2.23, 4.41, 3.77], [-0.0, 2.98, 4.48], [2.23, 1.55, 5.1], [-0.01, 0.12, 5.79], [2.23, 3.94, 6.46], [-0.0, 2.5, 7.12], [2.23, 1.08, 7.72], [-0.0, 4.87, 8.48], [2.24, 3.49, 9.14], [-0.01, 2.02, 9.79], [2.23, 0.72, 10.17], [0.01, 4.33, 11.08], [2.23, 2.95, 12.0], [0.1, 1.46, 12.32], [-0.02, 4.12, 13.63], [2.23, 0.5, 14.42], [-0.03, 1.8, 14.87], [2.23, 3.24, 15.47], [-0.01, 4.65, 16.15], [2.23, 0.84, 16.89], [-0.01, 2.27, 17.51], [2.23, 3.69, 18.17], [0.0, 5.11, 18.83], [2.23, 1.32, 19.52], [-0.0, 2.74, 20.17], [2.23, 4.17, 20.85], [-0.0, 0.36, 21.5], [2.23, 1.79, 22.2], [-0.0, 3.2, 22.83], [2.23, 4.64, 23.52], [2.23, 7.26, 2.44], [0.0, 5.81, 3.14], [2.23, 9.63, 3.77], [0.0, 8.2, 4.48], [2.23, 6.78, 5.13], [-0.0, 5.35, 5.8], [2.23, 9.14, 6.47], [0.0, 7.72, 7.15], [2.23, 6.3, 7.82], [-0.02, 10.08, 8.44], [2.23, 8.66, 9.17], [0.02, 7.24, 9.82], [2.23, 5.8, 10.55], [-0.03, 9.55, 11.06], [2.23, 7.76, 12.62], [-0.07, 6.65, 12.33], [0.05, 9.38, 13.64], [2.23, 5.51, 14.01], [0.0, 7.01, 14.85], [2.23, 8.41, 15.5], [-0.02, 9.86, 16.19], [2.23, 6.05, 16.8], [0.0, 7.48, 17.5], [2.23, 8.9, 18.17], [-0.01, 10.33, 18.84], [2.23, 6.54, 19.5], [-0.0, 7.96, 20.17], [2.23, 9.38, 20.85], [-0.0, 5.58, 21.49], [2.23, 7.02, 22.2], [-0.0, 8.42, 22.83], [2.23, 9.87, 23.53], [6.68, 7.26, 2.44], [4.46, 5.82, 3.14], [6.68, 9.63, 3.77], [4.45, 8.2, 4.48], [6.68, 6.78, 5.12], [4.46, 5.35, 5.8], [6.69, 9.14, 6.46], [4.46, 7.71, 7.15], [6.68, 6.28, 7.82], [4.49, 10.08, 8.44], [6.7, 8.64, 9.17], [4.45, 7.24, 9.82], [6.71, 5.79, 10.54], [4.5, 9.55, 11.06], [6.71, 8.13, 12.02], [4.53, 6.66, 12.33], [4.42, 9.38, 13.64], [6.72, 5.53, 14.0], [4.46, 7.01, 14.85], [6.66, 8.42, 15.45], [4.48, 9.86, 16.19], [6.68, 6.05, 16.8], [4.46, 7.48, 17.5], [6.69, 8.91, 18.16], [4.46, 10.33, 18.84], [6.68, 6.53, 19.5], [4.46, 7.96, 20.17], [6.69, 9.39, 20.85], [4.46, 5.58, 21.49], [6.68, 7.02, 22.2], [4.46, 8.42, 22.83], [6.68, 9.87, 23.53], [2.23, -0.33, 12.24]], "top_of_the_easiest_route_A": [[-4.46, 6.32, 0.65], [-2.23, 10.14, 0.96], [-4.46, 8.68, 1.87], [-4.46, 6.07, 24.1], [-2.23, 7.52, 25.01], [-4.46, 8.94, 25.31], [0.0, 1.1, 0.65], [2.23, 4.91, 0.96], [0.0, 3.46, 1.87], [0.0, 0.85, 24.1], [2.23, 2.3, 25.01], [0.0, 3.71, 25.31], [0.0, 6.32, 0.65], [2.23, 10.14, 0.96], [0.0, 8.68, 1.87], [0.0, 6.07, 24.1], [2.23, 7.52, 25.01], [0.0, 8.94, 25.31], [4.46, 6.32, 0.65], [6.68, 10.14, 0.96], [4.46, 8.68, 1.87], [4.46, 6.07, 24.1], [6.68, 7.52, 25.01], [4.46, 8.94, 25.31], [-2.22, 7.21, 2.44], [-4.45, 5.77, 3.15], [-2.22, 9.56, 3.77], [-4.45, 8.12, 4.48], [-2.21, 6.68, 5.13], [-4.43, 5.23, 5.8], [-2.21, 9.0, 6.47], [-4.44, 7.57, 7.14], [-2.2, 6.13, 7.83], [-2.2, 8.44, 9.17], [-4.43, 7.04, 9.78], [-2.2, 5.61, 10.64], [-4.47, 9.39, 11.0], [-2.24, 8.19, 12.57], [-4.46, 6.76, 12.32], [-4.47, 9.6, 13.55], [-2.25, 6.03, 14.23], [-4.49, 7.27, 14.84], [-2.26, 8.7, 15.49], [-4.48, 10.08, 16.16], [-2.25, 6.27, 16.85], [-4.48, 7.67, 17.5], [-2.25, 9.08, 18.16], [-4.48, 10.48, 18.83], [-2.25, 6.67, 19.52], [-4.47, 8.07, 20.17], [-2.24, 9.49, 20.85], [-4.47, 5.66, 21.5], [-2.24, 7.08, 22.2], [-4.46, 8.47, 22.83], [-2.23, 9.91, 23.52], [2.23, 1.99, 2.43], [0.01, 0.54, 3.14], [2.24, 4.34, 3.77], [0.02, 2.89, 4.47], [2.25, 1.45, 5.12], [0.02, 0.0, 5.8], [2.24, 3.79, 6.48], [0.03, 2.35, 7.12], [2.28, 0.9, 7.82], [0.03, 4.7, 8.47], [2.25, 3.25, 9.18], [0.1, 1.78, 9.71], [2.31, 0.33, 10.66], [0.01, 4.15, 11.0], [2.24, 2.95, 12.65], [0.07, 1.44, 12.28], [0.04, 4.38, 13.56], [2.16, 0.6, 14.13], [-0.05, 2.02, 14.82], [2.21, 3.4, 15.48], [-0.02, 4.84, 16.17], [2.2, 1.02, 16.82], [-0.02, 2.43, 17.5], [2.21, 3.84, 18.16], [-0.01, 5.25, 18.83], [2.21, 1.44, 19.51], [-0.02, 2.84, 20.17], [2.21, 4.26, 20.85], [-0.01, 0.44, 21.49], [2.22, 1.86, 22.2], [-0.01, 3.24, 22.83], [2.22, 4.68, 23.52], [2.23, 7.21, 2.43], [0.01, 5.77, 3.14], [2.24, 9.56, 3.78], [0.01, 8.12, 4.48], [2.24, 6.67, 5.13], [0.02, 5.23, 5.8], [2.25, 9.02, 6.48], [0.03, 7.57, 7.14], [2.24, 6.13, 7.82], [0.04, 9.91, 8.46], [2.28, 8.48, 9.19], [0.04, 7.04, 9.78], [2.22, 5.57, 10.64], [0.06, 9.37, 11.0], [2.17, 8.14, 12.65], [-0.04, 6.73, 12.32], [-0.04, 9.57, 13.56], [2.22, 5.81, 14.11], [-0.01, 7.25, 14.84], [2.17, 8.61, 15.5], [-0.03, 10.07, 16.16], [2.21, 6.24, 16.81], [-0.03, 7.66, 17.51], [2.2, 9.06, 18.17], [-0.02, 10.48, 18.83], [2.21, 6.67, 19.51], [-0.02, 8.07, 20.17], [2.21, 9.48, 20.85], [-0.01, 5.66, 21.5], [2.22, 7.08, 22.2], [-0.01, 8.47, 22.83], [2.22, 9.9, 23.52], [6.69, 7.21, 2.44], [4.46, 5.76, 3.14], [6.69, 9.56, 3.77], [4.46, 8.11, 4.47], [6.7, 6.67, 5.12], [4.47, 5.23, 5.8], [6.7, 9.02, 6.46], [4.47, 7.57, 7.12], [6.71, 6.1, 7.79], [4.48, 9.93, 8.48], [6.72, 8.45, 9.06], [4.44, 7.01, 9.72], [6.72, 5.45, 10.51], [4.53, 9.37, 11.02], [6.78, 7.68, 11.51], [4.44, 6.72, 12.3], [4.21, 9.65, 13.58], [6.67, 5.85, 14.05], [4.44, 7.25, 14.83], [6.65, 8.65, 15.58], [4.41, 10.07, 16.18], [6.66, 6.25, 16.83], [4.42, 7.66, 17.5], [6.66, 9.07, 18.18], [4.43, 10.48, 18.84], [6.66, 6.67, 19.51], [4.44, 8.07, 20.17], [6.67, 9.49, 20.85], [4.44, 5.66, 21.49], [6.68, 7.08, 22.2], [4.45, 8.47, 22.83], [6.68, 9.9, 23.52], [-4.44, 9.92, 8.46], [-2.41, 14.38, 13.14]]}, "notes_on_the_results": {"doubts": ["For Cu as an interstitial, or on a site beside an interstitial Mo atom, at the boundary: at its highest point along [11-3] the two sides have sheared by 0.4 Å, which one defect couldn't do to a wide boundary, so that barrier may depend on the cell's width."]}, "run_times": ["search for forms and paths on the learned potential PET-MAD, 49 runs (127 to 153 atoms): 2 to 2,072 s each on 8 vCPUs (AMD EPYC, AMD EPYC 9755, Intel Xeon).", "search for forms and paths on the learned potential PET-MAD, 2 runs (151 to 153 atoms): 1,787 to 6,036 s each on 16 vCPUs (AMD EPYC, Intel Xeon).", "force constants on the learned potential PET-MAD, from which DFT's optimiser starts, 28 runs (151 to 153 atoms): 28 to 295 s each on 8 vCPUs (AMD EPYC, Intel Xeon).", "r²SCAN relaxations of forms, paths and saddles in the DFT code, 34 runs (151 to 153 atoms): 17 to 238 s each on one H100.", "r²SCAN single point, with a search for lower electronic states, in the DFT code, 32 runs (127 to 153 atoms): 35 to 54 s each on one H100.", "PBEsol stresses of the perfect crystal, for its lattice, in the DFT code (1 atoms): 5 s on 16 vCPUs (AMD EPYC).", "PBEsol single point, with a search for lower electronic states, in the DFT code, 15 runs (127 to 153 atoms): 22 to 35 s each on one H100.", "RPBE stresses of the perfect crystal, for its lattice, in the DFT code (1 atoms): 4 s on 16 vCPUs (AMD EPYC).", "RPBE single point, with a search for lower electronic states, in the DFT code, 15 runs (127 to 153 atoms): 14 to 36 s each on one H100.", "r²SCAN single point, with a search for lower electronic states, in the DFT code (152 atoms): 46 s on one H200.", "r²SCAN relaxations of forms, paths and saddles in the DFT code, 29 runs (127 to 129 atoms): 43 to 10,840 s each on 8 vCPUs (AMD EPYC, AMD EPYC 9755, Intel Xeon, Intel Xeon 6975P-C).", "r²SCAN single point, with a search for lower electronic states, in the DFT code (128 atoms): 265 s on 16 vCPUs (AMD EPYC).", "PBEsol single point, with a search for lower electronic states, in the DFT code (128 atoms): 26 s on one H200.", "RPBE single point, with a search for lower electronic states, in the DFT code (128 atoms): 15 s on one H200."]}